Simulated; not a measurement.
{"material": "amorphous Ge₀.₈Mg₀.₂O₁.₈ on 4H-SiC", "family": "amorphous insulators on GaN and silicon carbide", "design": {"channel": "4H-SiC", "host": "Ge", "guest": "Mg", "share": 0.2, "nitrogen": 0}, "what": "one periodic stack of amorphous Ge₀.₈Mg₀.₂O₁.₈ and 4H-SiC(0001), with two interfaces", "formula": "Mg8C120Ge32H24O84Si120", "method": "Quenched from the melt with the learned potential PET-MAD, and partly relaxed in r²SCAN with the channel's inner planes held. The barriers use this stack's line-up, HSE06 edges for the channel, and dielectric-dependent PBE0 edges for the vibrating glass. The channel is two mirrored halves, whose backs are capped with hydrogen and face each other across a gap.", "check_against_measurements": {"summary": "Barriers for holes were compared with 18 photoemission values from three groups, mostly of simple oxides on GaN. A change of insulator within one group's values was 0.63 eV off, against 1.03 eV for predicting no change, but among the metal oxides alone it was hardly better than predicting no change. Barriers for electrons failed the same check (1.6 eV off, no better than no change), and oxynitrides, the interface's own dipole and the other properties are unchecked.", "properties": {"barrier for holes": {"bar": "missed, with an error in a change of 0.63 eV, where 0.5 was allowed and predicting no change gives 1.03", "least_change_taken_as_resolved": "0.65 eV"}}, "failed": {"barrier for electrons": "an error in a change of 1.63 eV, against a bar of 0.50 and 1.60 for predicting no change"}}, "known_limit": "Against 12 measured cases on GaN and SiC, ten of this method's conduction edges were within about 0.8 eV, as often high as low. MgO's was about 3 eV too low, and that of an oxide of Al and Ti 1.5 eV too high. So a change in the barrier for electrons between insulators was no better than predicting none.", "caveats": ["By our own rule, a cell is partly crystallised if its cations' strongest Bragg peak is over half a perfect crystal's. Glassy ones have 0.15 to 0.4 of it, and some lie between.", "The hybrid's gaps of these glasses can miss those of real films by about 2 eV either way. Silica's is 9.9 eV against a measured 8.9 (Afanas'ev and Stesmans, 2000), and MgO's barriers on GaN are 2.3 eV for holes and 0.1 for electrons, against a measured 1.2 and 2.8 (Supardan and colleagues, 2019)."], "quench_ps": 14.4, "partly_crystallised": false, "strongest_bragg_peak_of_the_cations": 0.235, "barriers_ev": {"electrons": -0.64, "holes": 3.589}, "r2scan_gap_at_one_k_point_ev": 0.857, "largest_force_left_ev_angstrom": 0.17, "structure_from_learned_potential": {"lattice_angstrom": [[9.228, 5.328, 0.0], [-9.228, 5.328, 0.0], [0.0, 0.0, 47.054]], "sites_fractional": [["Si", 0.0073, 0.5032, 0.5806], ["Si", 0.1656, 0.8322, 0.5826], ["Si", 0.9972, 0.9977, 0.5818], ["Si", 0.1753, 0.3423, 0.5832], ["Si", 0.335, 0.669, 0.5813], ["Si", 0.3343, 0.1639, 0.5835], ["Si", 0.5084, 0.5008, 0.5832], ["Si", 0.6664, 0.8379, 0.582], ["Si", 0.4974, 0.0022, 0.5832], ["Si", 0.6652, 0.3312, 0.5809], ["Si", 0.8363, 0.668, 0.5824], ["Si", 0.8357, 0.1743, 0.584], ["C", 0.1692, 0.6685, 0.5675], ["C", 0.3327, 0.9999, 0.5689], ["C", 0.1681, 0.1687, 0.571], ["C", 0.3416, 0.5039, 0.569], ["C", 0.5001, 0.8373, 0.5692], ["C", 0.499, 0.3314, 0.5686], ["C", 0.6706, 0.6709, 0.5695], ["C", 0.8339, 0.0058, 0.5695], ["C", 0.6672, 0.166, 0.5693], ["C", 0.8355, 0.5002, 0.5691], ["C", 0.9993, 0.8333, 0.5685], ["C", 0.0039, 0.3345, 0.5691], ["Si", 0.1671, 0.6671, 0.5284], ["Si", 0.3333, 0.0, 0.5291], ["Si", 0.1672, 0.1673, 0.5297], ["Si", 0.335, 0.5005, 0.5291], ["Si", 0.4997, 0.8342, 0.529], ["Si", 0.4991, 0.3326, 0.5289], ["Si", 0.6673, 0.6674, 0.5292], ["Si", 0.8333, 0.0014, 0.5292], ["Si", 0.6666, 0.1661, 0.5291], ["Si", 0.8338, 0.5003, 0.5288], ["Si", 0.9995, 0.833, 0.5288], ["Si", 0.0006, 0.333, 0.529], ["C", 0.1667, 0.5, 0.5156], ["C", 0.3333, 0.8333, 0.5156], ["C", 0.1667, 1.0, 0.5156], ["C", 0.3333, 0.3333, 0.5156], ["C", 0.5, 0.6667, 0.5156], ["C", 0.5, 0.1667, 0.5156], ["C", 0.6667, 0.5, 0.5156], ["C", 0.8333, 0.8333, 0.5156], ["C", 0.6667, 1.0, 0.5156], ["C", 0.8333, 0.3333, 0.5156], ["C", 0.0, 0.6667, 0.5156], ["C", 0.0, 0.1667, 0.5156], ["Si", 0.1667, 0.5, 0.4754], ["Si", 0.3333, 0.8333, 0.4754], ["Si", 0.1667, 1.0, 0.4754], ["Si", 0.3333, 0.3333, 0.4754], ["Si", 0.5, 0.6667, 0.4754], ["Si", 0.5, 0.1667, 0.4754], ["Si", 0.6667, 0.5, 0.4754], ["Si", 0.8333, 0.8333, 0.4754], ["Si", 0.6667, 1.0, 0.4754], ["Si", 0.8333, 0.3333, 0.4754], ["Si", 0.0, 0.6667, 0.4754], ["Si", 0.0, 0.1667, 0.4754], ["C", 0.1667, 0.6667, 0.462], ["C", 0.3333, 0.0, 0.462], ["C", 0.1667, 0.1667, 0.462], ["C", 0.3333, 0.5, 0.462], ["C", 0.5, 0.8333, 0.462], ["C", 0.5, 0.3333, 0.462], ["C", 0.6667, 0.6667, 0.462], ["C", 0.8333, 0.0, 0.462], ["C", 0.6667, 0.1667, 0.462], ["C", 0.8333, 0.5, 0.462], ["C", 0.0, 0.8333, 0.462], ["C", 0.0, 0.3333, 0.462], ["Si", 0.1667, 0.6667, 0.4219], ["Si", 0.3333, 0.0, 0.4219], ["Si", 0.1667, 0.1667, 0.4219], ["Si", 0.3333, 0.5, 0.4219], ["Si", 0.5, 0.8333, 0.4219], ["Si", 0.5, 0.3333, 0.4219], ["Si", 0.6667, 0.6667, 0.4219], ["Si", 0.8333, 0.0, 0.4219], ["Si", 0.6667, 0.1667, 0.4219], ["Si", 0.8333, 0.5, 0.4219], ["Si", 0.0, 0.8333, 0.4219], ["Si", 0.0, 0.3333, 0.4219], ["C", 1.0, 0.5, 0.4086], ["C", 0.1667, 0.8333, 0.4086], ["C", 0.0, 0.0, 0.4086], ["C", 0.1667, 0.3333, 0.4086], ["C", 0.3333, 0.6667, 0.4086], ["C", 0.3333, 0.1667, 0.4086], ["C", 0.5, 0.5, 0.4086], ["C", 0.6667, 0.8333, 0.4086], ["C", 0.5, 1.0, 0.4086], ["C", 0.6667, 0.3333, 0.4086], ["C", 0.8333, 0.6667, 0.4086], ["C", 0.8333, 0.1667, 0.4086], ["Si", 1.0, 0.5, 0.3684], ["Si", 0.1667, 0.8333, 0.3684], ["Si", 0.0, 0.0, 0.3684], ["Si", 0.1667, 0.3333, 0.3684], ["Si", 0.3333, 0.6667, 0.3684], ["Si", 0.3333, 0.1667, 0.3684], ["Si", 0.5, 0.5, 0.3684], ["Si", 0.6667, 0.8333, 0.3684], ["Si", 0.5, 1.0, 0.3684], ["Si", 0.6667, 0.3333, 0.3684], ["Si", 0.8333, 0.6667, 0.3684], ["Si", 0.8333, 0.1667, 0.3684], ["C", 0.1667, 0.6667, 0.355], ["C", 0.3333, 0.0, 0.355], ["C", 0.1667, 0.1667, 0.355], ["C", 0.3333, 0.5, 0.355], ["C", 0.5, 0.8333, 0.355], ["C", 0.5, 0.3333, 0.355], ["C", 0.6667, 0.6667, 0.355], ["C", 0.8333, 0.0, 0.355], ["C", 0.6667, 0.1667, 0.355], ["C", 0.8333, 0.5, 0.355], ["C", 0.0, 0.8333, 0.355], ["C", 0.0, 0.3333, 0.355], ["H", 0.1667, 0.6667, 0.3322], ["H", 0.3333, 0.0, 0.3322], ["H", 0.1667, 0.1667, 0.3322], ["H", 0.3333, 0.5, 0.3322], ["H", 0.5, 0.8333, 0.3322], ["H", 0.5, 0.3333, 0.3322], ["H", 0.6667, 0.6667, 0.3322], ["H", 0.8333, 0.0, 0.3322], ["H", 0.6667, 0.1667, 0.3322], ["H", 0.8333, 0.5, 0.3322], ["H", 0.0, 0.8333, 0.3322], ["H", 0.0, 0.3333, 0.3322], ["Si", 0.0001, 0.5035, 0.9988], ["Si", 0.1673, 0.8382, 0.001], ["Si", 0.006, 0.0082, 0.999], ["Si", 0.1686, 0.3348, 1.0], ["Si", 0.3335, 0.6731, 1.0], ["Si", 0.3338, 0.1683, 0.002], ["Si", 0.5024, 0.5033, 0.9989], ["Si", 0.6679, 0.8357, 0.9997], ["Si", 0.5001, 0.0039, 0.0024], ["Si", 0.6629, 0.3418, 0.0], ["Si", 0.8372, 0.6724, 0.9976], ["Si", 0.8217, 0.1698, 0.9961], ["C", 0.1659, 0.669, 0.0134], ["C", 0.3339, 0.0021, 0.0149], ["C", 0.1686, 0.1713, 0.0146], ["C", 0.3341, 0.5055, 0.0123], ["C", 0.5008, 0.8361, 0.0137], ["C", 0.4979, 0.3374, 0.0144], ["C", 0.6684, 0.6696, 0.0127], ["C", 0.834, 0.0065, 0.0112], ["C", 0.6642, 0.1728, 0.0134], ["C", 0.8348, 0.504, 0.0127], ["C", 0.0013, 0.839, 0.013], ["C", 0.997, 0.3331, 0.0109], ["Si", 0.1661, 0.6665, 0.0534], ["Si", 0.3333, 0.0003, 0.0543], ["Si", 0.1667, 0.1673, 0.0539], ["Si", 0.3337, 0.5011, 0.053], ["Si", 0.5001, 0.8332, 0.0537], ["Si", 0.4999, 0.3344, 0.0538], ["Si", 0.6673, 0.6671, 0.0528], ["Si", 0.8338, 0.0017, 0.0523], ["Si", 0.6669, 0.1681, 0.0534], ["Si", 0.8338, 0.501, 0.0528], ["Si", 0.9997, 0.8342, 0.053], ["Si", 0.9987, 0.3325, 0.0523], ["C", 0.1667, 0.5, 0.0668], ["C", 0.3333, 0.8333, 0.0668], ["C", 0.1667, 1.0, 0.0668], ["C", 0.3333, 0.3333, 0.0668], ["C", 0.5, 0.6667, 0.0668], ["C", 0.5, 0.1667, 0.0668], ["C", 0.6667, 0.5, 0.0668], ["C", 0.8333, 0.8333, 0.0668], ["C", 0.6667, 1.0, 0.0668], ["C", 0.8333, 0.3333, 0.0668], ["C", 0.0, 0.6667, 0.0668], ["C", 0.0, 0.1667, 0.0668], ["Si", 0.1667, 0.5, 0.107], ["Si", 0.3333, 0.8333, 0.107], ["Si", 0.1667, 1.0, 0.107], ["Si", 0.3333, 0.3333, 0.107], ["Si", 0.5, 0.6667, 0.107], ["Si", 0.5, 0.1667, 0.107], ["Si", 0.6667, 0.5, 0.107], ["Si", 0.8333, 0.8333, 0.107], ["Si", 0.6667, 1.0, 0.107], ["Si", 0.8333, 0.3333, 0.107], ["Si", 0.0, 0.6667, 0.107], ["Si", 0.0, 0.1667, 0.107], ["C", 0.1667, 0.6667, 0.1204], ["C", 0.3333, 0.0, 0.1204], ["C", 0.1667, 0.1667, 0.1204], ["C", 0.3333, 0.5, 0.1204], ["C", 0.5, 0.8333, 0.1204], ["C", 0.5, 0.3333, 0.1204], ["C", 0.6667, 0.6667, 0.1204], ["C", 0.8333, 0.0, 0.1204], ["C", 0.6667, 0.1667, 0.1204], ["C", 0.8333, 0.5, 0.1204], ["C", 0.0, 0.8333, 0.1204], ["C", 0.0, 0.3333, 0.1204], ["Si", 0.1667, 0.6667, 0.1605], ["Si", 0.3333, 0.0, 0.1605], ["Si", 0.1667, 0.1667, 0.1605], ["Si", 0.3333, 0.5, 0.1605], ["Si", 0.5, 0.8333, 0.1605], ["Si", 0.5, 0.3333, 0.1605], ["Si", 0.6667, 0.6667, 0.1605], ["Si", 0.8333, 0.0, 0.1605], ["Si", 0.6667, 0.1667, 0.1605], ["Si", 0.8333, 0.5, 0.1605], ["Si", 0.0, 0.8333, 0.1605], ["Si", 0.0, 0.3333, 0.1605], ["C", 1.0, 0.5, 0.1738], ["C", 0.1667, 0.8333, 0.1738], ["C", 0.0, 0.0, 0.1738], ["C", 0.1667, 0.3333, 0.1738], ["C", 0.3333, 0.6667, 0.1738], ["C", 0.3333, 0.1667, 0.1738], ["C", 0.5, 0.5, 0.1738], ["C", 0.6667, 0.8333, 0.1738], ["C", 0.5, 1.0, 0.1738], ["C", 0.6667, 0.3333, 0.1738], ["C", 0.8333, 0.6667, 0.1738], ["C", 0.8333, 0.1667, 0.1738], ["Si", 1.0, 0.5, 0.214], ["Si", 0.1667, 0.8333, 0.214], ["Si", 0.0, 0.0, 0.214], ["Si", 0.1667, 0.3333, 0.214], ["Si", 0.3333, 0.6667, 0.214], ["Si", 0.3333, 0.1667, 0.214], ["Si", 0.5, 0.5, 0.214], ["Si", 0.6667, 0.8333, 0.214], ["Si", 0.5, 1.0, 0.214], ["Si", 0.6667, 0.3333, 0.214], ["Si", 0.8333, 0.6667, 0.214], ["Si", 0.8333, 0.1667, 0.214], ["C", 0.1667, 0.6667, 0.2274], ["C", 0.3333, 0.0, 0.2274], ["C", 0.1667, 0.1667, 0.2274], ["C", 0.3333, 0.5, 0.2274], ["C", 0.5, 0.8333, 0.2274], ["C", 0.5, 0.3333, 0.2274], ["C", 0.6667, 0.6667, 0.2274], ["C", 0.8333, 0.0, 0.2274], ["C", 0.6667, 0.1667, 0.2274], ["C", 0.8333, 0.5, 0.2274], ["C", 0.0, 0.8333, 0.2274], ["C", 0.0, 0.3333, 0.2274], ["H", 0.1667, 0.6667, 0.2502], ["H", 0.3333, 0.0, 0.2502], ["H", 0.1667, 0.1667, 0.2502], ["H", 0.3333, 0.5, 0.2502], ["H", 0.5, 0.8333, 0.2502], ["H", 0.5, 0.3333, 0.2502], ["H", 0.6667, 0.6667, 0.2502], ["H", 0.8333, 0.0, 0.2502], ["H", 0.6667, 0.1667, 0.2502], ["H", 0.8333, 0.5, 0.2502], ["H", 0.0, 0.8333, 0.2502], ["H", 0.0, 0.3333, 0.2502], ["Ge", 0.3177, 0.1302, 0.8301], ["O", 0.0505, 0.3511, 0.6586], ["O", 0.1821, 0.7098, 0.9197], ["O", 0.022, 0.1972, 0.8201], ["O", 0.5136, 0.5233, 0.7644], ["Mg", 0.8671, 0.1409, 0.8453], ["O", 0.4587, 0.757, 0.8044], ["Ge", 0.9647, 0.9602, 0.899], ["O", 0.71, 0.4607, 0.7854], ["O", 0.0026, 0.4512, 0.7376], ["Ge", 0.6156, 0.1062, 0.8116], ["Ge", 0.6426, 0.4796, 0.7516], ["O", 0.5063, 0.2083, 0.6679], ["O", 0.7836, 0.269, 0.8122], ["O", 0.153, 0.8233, 0.616], ["O", 0.6633, 0.838, 0.9654], ["Ge", 0.4434, 0.5934, 0.7392], ["O", 0.3277, 0.6692, 0.6158], ["O", 0.3614, 0.3188, 0.9252], ["O", 0.3239, 0.376, 0.6734], ["O", 0.0143, 0.8229, 0.6679], ["O", 0.2308, 0.4903, 0.8395], ["O", 0.5699, 0.032, 0.7783], ["O", 0.6721, 0.0085, 0.917], ["O", 0.0267, 0.8392, 0.899], ["O", 0.9804, 0.9331, 0.724], ["O", 0.3351, 0.1527, 0.6185], ["Ge", 0.6754, 0.0618, 0.6976], ["Ge", 0.4544, 0.8438, 0.7733], ["Ge", 0.6441, 0.8411, 0.9293], ["O", 0.7672, 0.0116, 0.7215], ["O", 0.2656, 0.0128, 0.8004], ["O", 0.4912, 0.992, 0.967], ["Ge", 0.1023, 0.382, 0.7522], ["O", 0.6435, 0.0018, 0.837], ["O", 0.3225, 0.2921, 0.8212], ["Ge", 0.6919, 0.484, 0.6349], ["O", 0.3569, 0.7887, 0.8546], ["O", 0.1647, 0.6178, 0.6652], ["Mg", 0.126, 0.5821, 0.7073], ["O", 0.7824, 0.172, 0.9621], ["Ge", 0.1864, 0.5253, 0.6356], ["O", 0.8467, 0.466, 0.6536], ["Ge", 0.8634, 0.3106, 0.6485], ["O", 0.2613, 0.5047, 0.7283], ["Ge", 0.5193, 0.8049, 0.8401], ["O", 0.3333, 0.6852, 0.9641], ["O", 0.65, 0.5172, 0.9131], ["Mg", 0.0273, 0.6707, 0.6424], ["Ge", 0.9638, 0.7704, 0.7381], ["O", 0.6482, 0.3513, 0.966], ["Ge", 0.5473, 0.371, 0.9366], ["O", 0.7851, 0.8217, 0.9121], ["Ge", 0.9496, 0.0803, 0.7292], ["O", 0.4816, 0.6616, 0.6574], ["O", 0.6436, 0.5122, 0.6686], ["Ge", 0.2002, 0.636, 0.8403], ["O", 0.9732, 0.9771, 0.6158], ["O", 0.299, 0.9288, 0.6655], ["O", 0.7748, 0.477, 0.8495], ["O", 0.3987, 0.9545, 0.9188], ["Ge", 0.0602, 0.5307, 0.9289], ["O", 0.0707, 0.6154, 0.8652], ["O", 0.1968, 0.3756, 0.6175], ["O", 0.1881, 0.3322, 0.965], ["Ge", 0.4045, 0.0712, 0.6417], ["Ge", 0.7084, 0.3849, 0.8176], ["O", 0.7968, 0.6149, 0.7337], ["Ge", 0.4729, 0.1816, 0.7054], ["O", 0.1386, 0.4329, 0.9168], ["O", 0.8358, 0.6507, 0.618], ["O", 0.2127, 0.4397, 0.7829], ["O", 0.1831, 0.8456, 0.9666], ["O", 0.5284, 0.2094, 0.8228], ["Ge", 0.6104, 0.1071, 0.9381], ["O", 0.3307, 0.1595, 0.9672], ["O", 0.5404, 0.497, 0.6171], ["Mg", 0.0209, 0.2508, 0.8971], ["O", 0.2744, 0.0402, 0.8609], ["Ge", 0.9609, 0.9369, 0.651], ["O", 0.2808, 0.082, 0.7107], ["O", 0.6646, 0.8539, 0.6161], ["O", 0.4935, 0.6863, 0.9161], ["O", 0.5464, 0.6009, 0.7101], ["Mg", 0.2352, 0.8857, 0.8895], ["Ge", 0.6248, 0.8353, 0.6517], ["Mg", 0.8537, 0.6673, 0.9247], ["O", 0.8348, 0.1923, 0.6193], ["O", 0.9247, 0.0574, 0.8751], ["O", 0.0275, 0.5068, 0.6155], ["O", 0.9004, 0.5043, 0.9099], ["Ge", 0.4947, 0.5297, 0.6763], ["O", 0.1117, 0.0955, 0.6639], ["Ge", 0.186, 0.3429, 0.8153], ["O", 0.9018, 0.3019, 0.8713], ["Mg", 0.5996, 0.6322, 0.8893], ["O", 0.0088, 0.189, 0.7595], ["O", 0.0119, 0.7961, 0.7737], ["Mg", 0.3476, 0.5091, 0.939], ["Ge", 0.1753, 0.9214, 0.6906], ["O", 0.5493, 0.3353, 0.7275], ["O", 0.0931, 0.1297, 0.9156], ["O", 0.5875, 0.2354, 0.9194], ["Ge", 0.3111, 0.8299, 0.9459], ["O", 0.4937, 0.0119, 0.6182], ["O", 0.0648, 0.2298, 0.7079], ["Ge", 0.2009, 0.1849, 0.9476], ["O", 0.6604, 0.3263, 0.6157], ["O", 0.2871, 0.8216, 0.7632], ["Ge", 0.9019, 0.4628, 0.8733], ["O", 0.4994, 0.4971, 0.9644], ["O", 0.6019, 0.7211, 0.8539], ["Ge", 0.1392, 0.2634, 0.6743], ["O", 0.797, 0.89, 0.6668], ["O", 0.0374, 0.0345, 0.9651], ["O", 0.132, 0.6838, 0.8109], ["O", 0.5063, 0.778, 0.745], ["O", 0.547, 0.0779, 0.7178], ["O", 0.848, 0.6799, 0.9642], ["O", 0.1005, 0.7678, 0.7151], ["Ge", 0.1749, 0.8325, 0.7893], ["O", 0.7938, 0.2214, 0.6806], ["O", 0.0058, 0.5062, 0.964], ["O", 0.5739, 0.9433, 0.6702]]}, "structure_after_r2scan": {"lattice_angstrom": [[9.228, 5.328, 0.0], [-9.228, 5.328, 0.0], [0.0, 0.0, 47.054]], "sites_fractional": [["Si", 0.008, 0.5016, 0.5809], ["Si", 0.1707, 0.8353, 0.5825], ["Si", 0.9949, 0.9938, 0.5834], ["Si", 0.1727, 0.3392, 0.5839], ["Si", 0.3365, 0.6694, 0.5808], ["Si", 0.3317, 0.1609, 0.5836], ["Si", 0.5093, 0.4987, 0.583], ["Si", 0.6636, 0.8328, 0.5813], ["Si", 0.4971, 0.9993, 0.5828], ["Si", 0.6645, 0.3274, 0.5807], ["Si", 0.8355, 0.6637, 0.5825], ["Si", 0.8353, 0.1715, 0.5838], ["C", 0.1695, 0.669, 0.568], ["C", 0.3337, 0.9998, 0.5684], ["C", 0.1649, 0.1658, 0.5718], ["C", 0.3402, 0.5014, 0.5698], ["C", 0.5001, 0.8353, 0.5684], ["C", 0.4978, 0.3288, 0.5689], ["C", 0.671, 0.6684, 0.5692], ["C", 0.833, 0.0019, 0.5703], ["C", 0.6671, 0.1633, 0.5693], ["C", 0.8353, 0.4975, 0.5693], ["C", 0.0006, 0.8313, 0.5697], ["C", 0.0036, 0.3331, 0.5693], ["Si", 0.1672, 0.6675, 0.5285], ["Si", 0.3335, 1.0, 0.5288], ["Si", 0.1663, 0.1667, 0.5299], ["Si", 0.3348, 0.4999, 0.5292], ["Si", 0.4996, 0.8339, 0.5286], ["Si", 0.4987, 0.3319, 0.5289], ["Si", 0.6675, 0.6669, 0.529], ["Si", 0.8334, 0.0009, 0.5294], ["Si", 0.6665, 0.1655, 0.529], ["Si", 0.8339, 0.4998, 0.5288], ["Si", 0.9998, 0.8327, 0.5292], ["Si", 0.0006, 0.3328, 0.5291], ["C", 0.1667, 0.5, 0.5156], ["C", 0.3333, 0.8333, 0.5156], ["C", 0.1667, 1.0, 0.5156], ["C", 0.3333, 0.3333, 0.5156], ["C", 0.5, 0.6667, 0.5156], ["C", 0.5, 0.1667, 0.5156], ["C", 0.6667, 0.5, 0.5156], ["C", 0.8333, 0.8333, 0.5156], ["C", 0.6667, 1.0, 0.5156], ["C", 0.8333, 0.3333, 0.5156], ["C", 0.0, 0.6667, 0.5156], ["C", 0.0, 0.1667, 0.5156], ["Si", 0.1667, 0.5, 0.4754], ["Si", 0.3333, 0.8333, 0.4754], ["Si", 0.1667, 1.0, 0.4754], ["Si", 0.3333, 0.3333, 0.4754], ["Si", 0.5, 0.6667, 0.4754], ["Si", 0.5, 0.1667, 0.4754], ["Si", 0.6667, 0.5, 0.4754], ["Si", 0.8333, 0.8333, 0.4754], ["Si", 0.6667, 1.0, 0.4754], ["Si", 0.8333, 0.3333, 0.4754], ["Si", 0.0, 0.6667, 0.4754], ["Si", 0.0, 0.1667, 0.4754], ["C", 0.1667, 0.6667, 0.462], ["C", 0.3333, 0.0, 0.462], ["C", 0.1667, 0.1667, 0.462], ["C", 0.3333, 0.5, 0.462], ["C", 0.5, 0.8333, 0.462], ["C", 0.5, 0.3333, 0.462], ["C", 0.6667, 0.6667, 0.462], ["C", 0.8333, 0.0, 0.462], ["C", 0.6667, 0.1667, 0.462], ["C", 0.8333, 0.5, 0.462], ["C", 0.0, 0.8333, 0.462], ["C", 0.0, 0.3333, 0.462], ["Si", 0.1667, 0.6667, 0.4219], ["Si", 0.3333, 0.0, 0.4219], ["Si", 0.1667, 0.1667, 0.4219], ["Si", 0.3333, 0.5, 0.4219], ["Si", 0.5, 0.8333, 0.4219], ["Si", 0.5, 0.3333, 0.4219], ["Si", 0.6667, 0.6667, 0.4219], ["Si", 0.8333, 0.0, 0.4219], ["Si", 0.6667, 0.1667, 0.4219], ["Si", 0.8333, 0.5, 0.4219], ["Si", 0.0, 0.8333, 0.4219], ["Si", 0.0, 0.3333, 0.4219], ["C", 1.0, 0.5, 0.4086], ["C", 0.1667, 0.8333, 0.4086], ["C", 0.0, 0.0, 0.4086], ["C", 0.1667, 0.3333, 0.4086], ["C", 0.3333, 0.6667, 0.4086], ["C", 0.3333, 0.1667, 0.4086], ["C", 0.5, 0.5, 0.4086], ["C", 0.6667, 0.8333, 0.4086], ["C", 0.5, 1.0, 0.4086], ["C", 0.6667, 0.3333, 0.4086], ["C", 0.8333, 0.6667, 0.4086], ["C", 0.8333, 0.1667, 0.4086], ["Si", 1.0, 0.5, 0.3684], ["Si", 0.1667, 0.8333, 0.3684], ["Si", 0.0, 0.0, 0.3684], ["Si", 0.1667, 0.3333, 0.3684], ["Si", 0.3333, 0.6667, 0.3684], ["Si", 0.3333, 0.1667, 0.3684], ["Si", 0.5, 0.5, 0.3684], ["Si", 0.6667, 0.8333, 0.3684], ["Si", 0.5, 1.0, 0.3684], ["Si", 0.6667, 0.3333, 0.3684], ["Si", 0.8333, 0.6667, 0.3684], ["Si", 0.8333, 0.1667, 0.3684], ["C", 0.1667, 0.6667, 0.355], ["C", 0.3333, 0.0, 0.355], ["C", 0.1667, 0.1667, 0.355], ["C", 0.3333, 0.5, 0.355], ["C", 0.5, 0.8333, 0.355], ["C", 0.5, 0.3333, 0.355], ["C", 0.6667, 0.6667, 0.355], ["C", 0.8333, 0.0, 0.355], ["C", 0.6667, 0.1667, 0.355], ["C", 0.8333, 0.5, 0.355], ["C", 0.0, 0.8333, 0.355], ["C", 0.0, 0.3333, 0.355], ["H", 0.1667, 0.6667, 0.3322], ["H", 0.3333, 0.0, 0.3322], ["H", 0.1667, 0.1667, 0.3322], ["H", 0.3333, 0.5, 0.3322], ["H", 0.5, 0.8333, 0.3322], ["H", 0.5, 0.3333, 0.3322], ["H", 0.6667, 0.6667, 0.3322], ["H", 0.8333, 0.0, 0.3322], ["H", 0.6667, 0.1667, 0.3322], ["H", 0.8333, 0.5, 0.3322], ["H", 0.0, 0.8333, 0.3322], ["H", 0.0, 0.3333, 0.3322], ["Si", 0.9972, 0.4984, 0.9992], ["Si", 0.1655, 0.8342, 0.0009], ["Si", 0.0036, 0.004, 0.9995], ["Si", 0.1668, 0.331, 0.0002], ["Si", 0.331, 0.6692, 0.0], ["Si", 0.3322, 0.1649, 0.0021], ["Si", 0.5006, 0.4987, 0.9992], ["Si", 0.6652, 0.832, 1.0], ["Si", 0.4981, 0.0004, 0.0018], ["Si", 0.6614, 0.3368, 0.0005], ["Si", 0.8349, 0.6685, 0.998], ["Si", 0.8234, 0.1674, 0.9976], ["C", 0.1636, 0.6652, 0.0132], ["C", 0.3323, 0.9989, 0.0145], ["C", 0.167, 0.1679, 0.0146], ["C", 0.3328, 0.5022, 0.0121], ["C", 0.4987, 0.833, 0.0135], ["C", 0.4968, 0.3337, 0.0144], ["C", 0.6664, 0.6663, 0.0127], ["C", 0.8323, 0.0025, 0.0114], ["C", 0.6631, 0.1689, 0.0135], ["C", 0.8328, 0.5003, 0.0127], ["C", 0.9996, 0.8354, 0.013], ["C", 0.9971, 0.3306, 0.0115], ["Si", 0.1657, 0.6659, 0.0534], ["Si", 0.3331, 0.9998, 0.0541], ["Si", 0.1666, 0.1668, 0.0539], ["Si", 0.3335, 0.5006, 0.053], ["Si", 0.4996, 0.8328, 0.0536], ["Si", 0.4996, 0.3337, 0.0538], ["Si", 0.6668, 0.6664, 0.0529], ["Si", 0.8334, 0.0008, 0.0526], ["Si", 0.6663, 0.1672, 0.0535], ["Si", 0.8334, 0.5002, 0.053], ["Si", 0.9996, 0.8336, 0.0531], ["Si", 0.9988, 0.3321, 0.0527], ["C", 0.1667, 0.5, 0.0668], ["C", 0.3333, 0.8333, 0.0668], ["C", 0.1667, 1.0, 0.0668], ["C", 0.3333, 0.3333, 0.0668], ["C", 0.5, 0.6667, 0.0668], ["C", 0.5, 0.1667, 0.0668], ["C", 0.6667, 0.5, 0.0668], ["C", 0.8333, 0.8333, 0.0668], ["C", 0.6667, 1.0, 0.0668], ["C", 0.8333, 0.3333, 0.0668], ["C", 0.0, 0.6667, 0.0668], ["C", 0.0, 0.1667, 0.0668], ["Si", 0.1667, 0.5, 0.107], ["Si", 0.3333, 0.8333, 0.107], ["Si", 0.1667, 1.0, 0.107], ["Si", 0.3333, 0.3333, 0.107], ["Si", 0.5, 0.6667, 0.107], ["Si", 0.5, 0.1667, 0.107], ["Si", 0.6667, 0.5, 0.107], ["Si", 0.8333, 0.8333, 0.107], ["Si", 0.6667, 1.0, 0.107], ["Si", 0.8333, 0.3333, 0.107], ["Si", 0.0, 0.6667, 0.107], ["Si", 0.0, 0.1667, 0.107], ["C", 0.1667, 0.6667, 0.1204], ["C", 0.3333, 0.0, 0.1204], ["C", 0.1667, 0.1667, 0.1204], ["C", 0.3333, 0.5, 0.1204], ["C", 0.5, 0.8333, 0.1204], ["C", 0.5, 0.3333, 0.1204], ["C", 0.6667, 0.6667, 0.1204], ["C", 0.8333, 0.0, 0.1204], ["C", 0.6667, 0.1667, 0.1204], ["C", 0.8333, 0.5, 0.1204], ["C", 0.0, 0.8333, 0.1204], ["C", 0.0, 0.3333, 0.1204], ["Si", 0.1667, 0.6667, 0.1605], ["Si", 0.3333, 0.0, 0.1605], ["Si", 0.1667, 0.1667, 0.1605], ["Si", 0.3333, 0.5, 0.1605], ["Si", 0.5, 0.8333, 0.1605], ["Si", 0.5, 0.3333, 0.1605], ["Si", 0.6667, 0.6667, 0.1605], ["Si", 0.8333, 0.0, 0.1605], ["Si", 0.6667, 0.1667, 0.1605], ["Si", 0.8333, 0.5, 0.1605], ["Si", 0.0, 0.8333, 0.1605], ["Si", 0.0, 0.3333, 0.1605], ["C", 1.0, 0.5, 0.1738], ["C", 0.1667, 0.8333, 0.1738], ["C", 0.0, 0.0, 0.1738], ["C", 0.1667, 0.3333, 0.1738], ["C", 0.3333, 0.6667, 0.1738], ["C", 0.3333, 0.1667, 0.1738], ["C", 0.5, 0.5, 0.1738], ["C", 0.6667, 0.8333, 0.1738], ["C", 0.5, 1.0, 0.1738], ["C", 0.6667, 0.3333, 0.1738], ["C", 0.8333, 0.6667, 0.1738], ["C", 0.8333, 0.1667, 0.1738], ["Si", 1.0, 0.5, 0.214], ["Si", 0.1667, 0.8333, 0.214], ["Si", 0.0, 0.0, 0.214], ["Si", 0.1667, 0.3333, 0.214], ["Si", 0.3333, 0.6667, 0.214], ["Si", 0.3333, 0.1667, 0.214], ["Si", 0.5, 0.5, 0.214], ["Si", 0.6667, 0.8333, 0.214], ["Si", 0.5, 1.0, 0.214], ["Si", 0.6667, 0.3333, 0.214], ["Si", 0.8333, 0.6667, 0.214], ["Si", 0.8333, 0.1667, 0.214], ["C", 0.1667, 0.6667, 0.2274], ["C", 0.3333, 0.0, 0.2274], ["C", 0.1667, 0.1667, 0.2274], ["C", 0.3333, 0.5, 0.2274], ["C", 0.5, 0.8333, 0.2274], ["C", 0.5, 0.3333, 0.2274], ["C", 0.6667, 0.6667, 0.2274], ["C", 0.8333, 0.0, 0.2274], ["C", 0.6667, 0.1667, 0.2274], ["C", 0.8333, 0.5, 0.2274], ["C", 0.0, 0.8333, 0.2274], ["C", 0.0, 0.3333, 0.2274], ["H", 0.1667, 0.6667, 0.2502], ["H", 0.3333, 0.0, 0.2502], ["H", 0.1667, 0.1667, 0.2502], ["H", 0.3333, 0.5, 0.2502], ["H", 0.5, 0.8333, 0.2502], ["H", 0.5, 0.3333, 0.2502], ["H", 0.6667, 0.6667, 0.2502], ["H", 0.8333, 0.0, 0.2502], ["H", 0.6667, 0.1667, 0.2502], ["H", 0.8333, 0.5, 0.2502], ["H", 0.0, 0.8333, 0.2502], ["H", 0.0, 0.3333, 0.2502], ["Ge", 0.2783, 0.064, 0.828], ["O", 0.0242, 0.3253, 0.6646], ["O", 0.1539, 0.6781, 0.9198], ["O", 0.9618, 0.1256, 0.817], ["O", 0.4772, 0.473, 0.762], ["Mg", 0.826, 0.0891, 0.8462], ["O", 0.44, 0.7032, 0.8007], ["Ge", 0.9504, 0.9367, 0.9], ["O", 0.6645, 0.405, 0.7859], ["O", 0.9691, 0.4048, 0.7344], ["Ge", 0.5782, 0.0518, 0.8101], ["Ge", 0.6034, 0.4225, 0.7513], ["O", 0.458, 0.1536, 0.6668], ["O", 0.744, 0.216, 0.8124], ["O", 0.1776, 0.8418, 0.6171], ["O", 0.6588, 0.8309, 0.9655], ["Ge", 0.4129, 0.546, 0.7361], ["O", 0.3363, 0.6756, 0.6157], ["O", 0.3511, 0.3089, 0.9248], ["O", 0.286, 0.3033, 0.6745], ["O", 0.9929, 0.796, 0.6668], ["O", 0.1789, 0.411, 0.8362], ["O", 0.5391, 0.9814, 0.7764], ["O", 0.6636, 0.0033, 0.9186], ["O", 0.0009, 0.8066, 0.8995], ["O", 0.94, 0.8807, 0.7278], ["O", 0.3229, 0.1403, 0.6185], ["Ge", 0.6352, 0.0103, 0.6921], ["Ge", 0.4323, 0.7933, 0.7703], ["Ge", 0.6313, 0.8331, 0.9298], ["O", 0.7432, 0.9569, 0.7102], ["O", 0.249, 0.9314, 0.8019], ["O", 0.4918, 0.9917, 0.9663], ["Ge", 0.0536, 0.3165, 0.7475], ["O", 0.6026, 0.9458, 0.8357], ["O", 0.2643, 0.2104, 0.8156], ["Ge", 0.6921, 0.4733, 0.6348], ["O", 0.3197, 0.7157, 0.8507], ["O", 0.1607, 0.5983, 0.6654], ["Mg", 0.1045, 0.5435, 0.7064], ["O", 0.7919, 0.1734, 0.9629], ["Ge", 0.1997, 0.5278, 0.6354], ["O", 0.8451, 0.4531, 0.654], ["Ge", 0.8497, 0.2904, 0.6494], ["O", 0.2317, 0.4716, 0.7267], ["Ge", 0.4875, 0.7464, 0.837], ["O", 0.3266, 0.6759, 0.9638], ["O", 0.6387, 0.4994, 0.9138], ["Mg", 0.0329, 0.6634, 0.6416], ["Ge", 0.9262, 0.7151, 0.7382], ["O", 0.6437, 0.3357, 0.966], ["Ge", 0.5344, 0.3536, 0.9376], ["O", 0.7689, 0.8074, 0.9127], ["Ge", 0.904, 0.0252, 0.7286], ["O", 0.4257, 0.5895, 0.6555], ["O", 0.6098, 0.4537, 0.6677], ["Ge", 0.1596, 0.5638, 0.838], ["O", 0.9737, 0.9711, 0.618], ["O", 0.2699, 0.8844, 0.667], ["O", 0.7357, 0.4238, 0.8496], ["O", 0.3686, 0.9231, 0.9162], ["Ge", 0.0386, 0.4983, 0.9287], ["O", 0.0358, 0.5613, 0.8625], ["O", 0.1875, 0.3688, 0.6191], ["O", 0.1831, 0.325, 0.965], ["Ge", 0.3544, 0.0155, 0.6387], ["Ge", 0.668, 0.3301, 0.818], ["O", 0.7606, 0.5588, 0.7344], ["Ge", 0.4378, 0.129, 0.7037], ["O", 0.1178, 0.4038, 0.9157], ["O", 0.8394, 0.6455, 0.6186], ["O", 0.1652, 0.3546, 0.7779], ["O", 0.1782, 0.8376, 0.9664], ["O", 0.4884, 0.1524, 0.8219], ["Ge", 0.6269, 0.1161, 0.9416], ["O", 0.3279, 0.1573, 0.9671], ["O", 0.5478, 0.4998, 0.6168], ["Mg", 0.0112, 0.2245, 0.8948], ["O", 0.2342, 0.9896, 0.8602], ["Ge", 0.9118, 0.8889, 0.6505], ["O", 0.2461, 0.0335, 0.7119], ["O", 0.6518, 0.8374, 0.6157], ["O", 0.4825, 0.6759, 0.9167], ["O", 0.5107, 0.5422, 0.7072], ["Mg", 0.2019, 0.8467, 0.8902], ["Ge", 0.5744, 0.7653, 0.6481], ["Mg", 0.84, 0.6441, 0.9255], ["O", 0.8387, 0.1877, 0.619], ["O", 0.9151, 0.0301, 0.8743], ["O", 0.0382, 0.5133, 0.6157], ["O", 0.8763, 0.4671, 0.9096], ["Ge", 0.4553, 0.4629, 0.6741], ["O", 0.0086, 0.0413, 0.6725], ["Ge", 0.1292, 0.2639, 0.811], ["O", 0.8696, 0.2562, 0.8713], ["Mg", 0.5878, 0.6161, 0.891], ["O", 0.9155, 0.1265, 0.7582], ["O", 0.9842, 0.7368, 0.7732], ["Mg", 0.3413, 0.4976, 0.9401], ["Ge", 0.1438, 0.8772, 0.6913], ["O", 0.5144, 0.2759, 0.7279], ["O", 0.0842, 0.1079, 0.9151], ["O", 0.5732, 0.2159, 0.9204], ["Ge", 0.2927, 0.8082, 0.9442], ["O", 0.4844, 0.9987, 0.6178], ["O", 0.0596, 0.1959, 0.7154], ["Ge", 0.1925, 0.1747, 0.9475], ["O", 0.6604, 0.3188, 0.6155], ["O", 0.2587, 0.756, 0.7605], ["Ge", 0.8671, 0.4156, 0.8735], ["O", 0.4952, 0.4847, 0.9645], ["O", 0.5761, 0.6733, 0.8528], ["Ge", 0.1002, 0.2261, 0.6782], ["O", 0.7356, 0.7798, 0.6624], ["O", 0.0323, 0.0283, 0.9654], ["O", 0.0965, 0.6032, 0.8067], ["O", 0.4927, 0.734, 0.7423], ["O", 0.5134, 0.0231, 0.715], ["O", 0.8427, 0.6711, 0.9646], ["O", 0.0626, 0.7193, 0.7145], ["Ge", 0.145, 0.7591, 0.7872], ["O", 0.7409, 0.1769, 0.6763], ["O", 0.9962, 0.4914, 0.9642], ["O", 0.5312, 0.8749, 0.6678]]}, "definitions": "The barrier for holes is the channel's valence edge less the insulator's, and that for electrons is the insulator's conduction edge less the channel's. By our own rule, the glass's valence edge passes over one filled level for every 20 anions, which in oxides usually puts it 0.2 to 0.7 eV under the highest, and with nitrogen can put it further. Its conduction edge passes over up to as many empty levels that are spread over fewer than ten atoms.", "run_times": ["r²SCAN and HSE06 on the channel's crystal (8 atoms): 8 s on 16 vCPUs (Intel Xeon).", "melt, quench and vibrations of the glass with PET-MAD, 6 runs (112 atoms): 919 to 2,977 s each on 4 vCPUs (AMD EPYC, Intel Xeon).", "r²SCAN relaxation of the glass in the DFT code, 6 runs (112 atoms): 230 to 579 s each on 16 vCPUs (AMD EPYC, Intel Xeon).", "levels of the glass in the DFT code, once with HSE06 and twice with dielectric-dependent PBE0, 6 runs (112 atoms): 541 to 1,096 s each on 16 vCPUs (Intel Xeon).", "melt and quench of the insulator on the channel with PET-MAD, 10 runs (292 atoms): 1,244 to 2,317 s each on 16 vCPUs (AMD EPYC).", "r²SCAN relaxation of the stack in the DFT code, 10 runs (388 atoms): 283 to 637 s each on 16 vCPUs (AMD EPYC, Intel Xeon)."]}